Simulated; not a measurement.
{"formula": "C16H21ClNRu", "space_group": "P-1", "property": "refractive index and optical absorption", "method": {"name": "r²SCAN+rVV10 by independent particles, moved to HSE06's gap, without excitons, local fields, phonons or spin–orbit coupling", "program": "dft", "known_error": "In our tests on three crystals of molecules or rare-gas atoms the refractive index was 6 to 9% too high, partly because their relaxed cells are denser than the measured ones."}, "notes": ["The onsets rest on HSE06's gap, which is too narrow in such crystals, and leave out excitons, which lower a real edge and so take back much of that error, or reverse it. In our two tests, that gap lay 0.3 and 0.4 eV above the measured edge of absorption.", "Coordinates of k are in the reciprocal axes of the conventional cell."], "caution": "Some of these results are doubtful; see the notes after them.", "values": {"refractive_index_at_long_wavelengths": 1.87, "electronic_permittivity": 3.51, "refractive_index_at_589_nm": 2.11, "refractive_index_at_589_nm_by_polarisation": {"at 26° from b": 1.89, "at 23° from c": 1.99, "at 49° from a": 2.46}, "birefringence_at_long_wavelengths": 0.104, "birefringence_at_589_nm": 0.571, "abbe_number": null, "onset_of_direct_absorption_at_1_per_μm_eV": 2.09, "onset_above_band_gap_eV": 0.03, "onset_of_direct_absorption_at_10_per_μm_eV": 2.75, "direct_absorption_at_589_nm_per_μm": 4.2, "efficiency_of_an_ideal_solar_cell_0.5_μm_thick_by_direct_absorption_percent": 7.1}, "structure": {"cell": {"a": 9.17, "b": 9.331, "c": 10.088, "alpha": 63.58, "beta": 81.84, "gamma": 68.63}, "sites": [["N", "2i", 0.0931, 0.4406, 0.1473], ["H", "2i", 0.0087, 0.6189, 0.341], ["H", "2i", 0.0499, 0.7599, 0.1629], ["H", "2i", 0.0286, 0.1498, 0.282], ["H", "2i", 0.0605, 0.049, 0.0872], ["H", "2i", 0.0914, 0.1597, 0.7269], ["H", "2i", 0.1225, 0.57, 0.5511], ["H", "2i", 0.1265, 0.5381, 0.1365], ["H", "2i", 0.148, 0.9097, 0.5203], ["H", "2i", 0.2406, 0.9593, 0.1851], ["H", "2i", 0.2282, 0.9221, 0.0299], ["H", "2i", 0.2601, 0.6369, 0.5918], ["H", "2i", 0.3243, 0.4771, 0.527], ["H", "2i", 0.2891, 0.4287, 0.3188], ["H", "2i", 0.3402, 0.9258, 0.656], ["H", "2i", 0.3922, 0.0903, 0.2297], ["H", "2i", 0.4115, 0.1879, 0.5549], ["H", "2i", 0.4515, 0.5652, 0.756], ["H", "2i", 0.4107, 0.6299, 0.237], ["H", "2i", 0.4469, 0.5928, 0.0765], ["H", "2i", 0.4514, 0.9872, 0.8711], ["H", "2i", 0.4834, 0.7904, 0.868], ["Ru", "2i", 0.1357, 0.4419, 0.9385], ["C", "2i", 0.0426, 0.2658, 0.7584], ["C", "2i", 0.1129, 0.1563, 0.3422], ["C", "2i", 0.1526, 0.3033, 0.2846], ["C", "2i", 0.1681, 0.2798, 0.8258], ["C", "2i", 0.181, 0.0225, 0.4752], ["C", "2i", 0.187, 0.017, 0.0753], ["C", "2i", 0.2393, 0.5263, 0.5977], ["C", "2i", 0.2283, 0.1703, 0.9742], ["C", "2i", 0.2547, 0.3952, 0.7538], ["C", "2i", 0.2588, 0.3141, 0.364], ["C", "2i", 0.2891, 0.0317, 0.5523], ["C", "2i", 0.3275, 0.1789, 0.4959], ["C", "2i", 0.3558, 0.2156, 0.9935], ["C", "2i", 0.373, 0.3514, 0.8591], ["C", "2i", 0.4579, 0.1285, 0.1286], ["C", "2i", 0.4977, 0.4284, 0.8244], ["Cl", "2i", 0.1879, 0.7072, 0.8906]], "relaxed_in": "r²SCAN+rVV10", "starting_structure": "a measured one from the Crystallography Open Database"}, "ground_state": {"method": "r²SCAN+rVV10", "program": "dft", "energy_above_hull_meV_per_atom": 134, "magnetic_order": "none"}, "notes_on_the_results": {"notes": ["Every transition is moved up by 0.95 eV, which makes the least direct gap 2.09 eV, as in HSE06. The band gap in HSE06 is 2.07 eV, and without phonons nothing is absorbed between the two.", "The transition across r²SCAN+rVV10's least direct gap, at the zone-boundary point k = (0.5, 0.5, 0.5), is weak: its Kane energy 2|p|²/m is 0.02 eV, as a mean over polarisations. No transition at that point up to 3.0 eV higher has a mean Kane energy of 1 eV.", "Some polarisation reaches 1 per μm at 2.09 eV, and each has done so by 3.27 eV. But they don't all reach it at once until 3.79 eV.", "Up to 9 eV, the mean ε₂, smoothed by 0.1 eV, has 9 peaks, of which the lowest in energy and the most prominent are 0.42 at 2.1 eV, 2.9 at 3.7 eV, 3.3 at 5.6 eV and 2.3 at 8.3 eV.", "Light of 589 nm lies above the direct gap, so the index there is the real part of a complex one, which we haven't tested and which can change fast with the wavelength. The mean index rises by 0.0476 from 656 to 486 nm, for an Abbe number of 23.1, which doesn't count, since the crystal absorbs at or near those wavelengths.", "The mean indices, the absorption, its onsets and the efficiency are from n and k averaged over the three principal polarisations, whose permittivities are the eigenvalues of the complex tensor. The electronic permittivity is the mean of those eigenvalues in the static limit, and so needn't be the mean index squared. At 589 nm the three polarisations have indices of 1.90, 1.99 and 2.45, and coefficients 4πk/λ of 0.42, 0.16 and 12 per μm. The onsets that are given for single polarisations are for linear ones, which needn't be these. Where the polarisations differ much, a real film or powder can be far from their mean, depending on its grains' size and orientation.", "Sunlight (AM1.5G) offers 13.1 mA/cm² above the band gap of 2.07 eV, of which a film 500 nm thick on a mirror, with no reflection at its front, absorbs 4.4. With only the radiative loss of a perfect absorber with that gap, a film's efficiency would be 7.1%.", "The remaining notes are on the crystal's structure and ground state.", "In our tests on crystals of molecules, so narrow a gap in r²SCAN+rVV10 was typically 25 to 40% narrower than HSE06's."]}, "run_times": {"this_property": ["HSE06 single point with band energies (80 atoms, 12 k-points, bands at 6 k-points): 79 s on 32 vCPUs (Intel Xeon).", "r²SCAN+rVV10 single point with independent-particle optics (80 atoms, 3×3×3 k-mesh, 305 bands, k·p interpolation between the k-points): 2.0 min on 16 vCPUs (Intel Xeon).", "r²SCAN+rVV10 single point with independent-particle optics (80 atoms, 3×3×3 k-mesh, 1 k-point for the optics, 104 empty bands): 47 s on 16 vCPUs (Intel Xeon).", "Together these used 87 vCPU-minutes."]}}